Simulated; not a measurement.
{"formula": "CsAuI2Cl2", "space_group": "P2_1/c", "property": "Bader charges", "method": {"name": "r²SCAN+rVV10, with Bader's analysis of the density", "program": "our DFT code", "known_error": "In our tests on over 100 crystals, our DFT code's and VASP's mean charges of an element differed by 0.01 e in the median, and by about 0.3 e at most, in perchlorates, where our DFT code's match a calculation with all the electrons."}, "notes": ["A Bader charge is not an oxidation state: in a salt it's usually smaller, and in an alloy it also counts how the atoms share the space.", "Our own script averages the atoms' charges, and gives any maximum of the density on a bond between two like atoms of a non-metal or metalloid to those atoms.", "The values leave out spin–orbit coupling.", "The remaining notes are on the crystal's structure and ground state.", "In our tests on compounds of Rh, Ir, Pd, Pt or Au with oxygen or a halogen, the gap in r²SCAN+rVV10 was typically 30 to 50% narrower than HSE06's, which may itself be too wide."], "structure": {"cell": {"a": 8.336, "b": 6.884, "c": 10.825, "beta": 128.24}, "sites": [["Cs", "2a", 0, 0, 0], ["Au", "2d", 0.5, 0, 0.5], ["I", "4e", 0.1252, -0.0012, 0.4108], ["Cl", "4e", 0.4208, 0.7519, 0.8293]], "relaxed_in": "r²SCAN+rVV10", "starting_structure": "a calculated one, made by putting other elements into a structure from the Materials Project or the Crystallography Open Database and relaxing it with the learned potential PET-OMat"}, "values": {"mean_charges_e": {"Cs": 0.85, "Au": 0.47, "I": -0.2, "Cl": -0.46}, "mean_basin_volumes_Å3": {"Cs": 39.3, "Au": 25.4, "I": 45.7, "Cl": 34.2}}, "ground_state": {"method": "r²SCAN+rVV10", "program": "our DFT code", "energy_above_hull_meV_per_atom": 79, "magnetic_order": "none"}, "notes_on_the_results": {"notes": ["The basins leave out 8% of the cell, where the density is under 0.001 electrons per bohr³."]}, "run_times": {"this_property": ["Our DFT code, r²SCAN+rVV10 single point with Bader charges (12 atoms, 90 k-points): 18 s on 16 vCPUs (Intel Xeon)."]}}